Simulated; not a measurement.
{"subject": "A step of wet etching: the Ge–H bond of GeH(GeH₃)F–H, attacked in water by water, with 3 further water molecules", "context": "The cluster is a free molecule that stands for one site of germanium, with no lattice to hold it. The etchant is met in rinses and every aqueous bath. Clusters and etchants are crossed systematically, so this needn't be a workable etch, and one step's rate isn't a film's etch rate.", "cluster_smiles": "[F][GeH:1]([GeH3])[H:2]", "etchant_smiles": "[OH2:3]", "numbered_atoms": "1 is the centre, 2 leaves it, and 3 or an atom like it attacks. Protons on N, O, S and halogens are free to move, so the names are of the starting forms.", "total_charge": 0, "method": {"search": "A learned potential (OrbMol-v2), with a correction for the solvent that we fitted to DFT, searched at random for the complexes, intermediates and saddles, with protons passing directly or by way of the other molecules. It kept only paths on which the named etchant breaks the named bond, though a water may bind the centre too, and which leave the cluster's other bonds whole. So an attack by another of the molecules, on another bond or on a capping group may be faster. Most of that search ran on a quicker network that we taught to copy the potential, which then refined the lowest. All structures are closed shells, so no path by way of radicals, or of the solid's own electrons and holes, was searched.", "structures_and_vibrations": "B3LYP-D4 in PySCF, in a C-PCM continuum of water with SMD's radii (but at least 2 Å for metals), then converged the lowest candidates, followed each saddle downhill to both its ends by relaxations in short steps, and gave the vibrations, by differences of its forces. Its basis is def2-SVP on H to F, and def2-TZVP on heavier atoms without the main groups' f functions, with diffuse functions on N, chalcogens and halogens. Every structure, vibration and energy here is from DFT or beyond. ", "energies": "Final energies are single points by PySCF, in the def2-TZVPD basis with density fitting, in SMD's continuum of water at 25 °C, with SMD18's radii for Br and I and at least 2 Å for each metal. Elements past Kr have def2's scalar-relativistic core potentials, and there is no other relativity, no spin–orbit coupling and no counterpoise correction. The second continuum is C-PCM, with 1.2 times the van der Waals radii (1.32 Å for H, and at least 2.4 Å for metals) and no surface tensions. The values in a vacuum are on the same structures. There most ions with two or more negative charges don't bind their last electrons, which only the basis holds in. CCSD(T) is a composite estimate of its basis limit in a vacuum, with ωB97M-V's solvation energy added: Hartree–Fock in quadruple zeta, MP2's correlation extrapolated from triple and quadruple zeta (both by PySCF), and Psi4's DLPNO-CCSD(T) less its local MP2 in triple zeta, with its normal cut-offs, but for a tight one on pairs and looser ones on triples. The bases are jun-cc-pV(n+d)Z for H, B to F and Al to Cl, cc-pwCVnZ for the d block, and aug-cc-pwCVnZ less its highest diffuse shell for the heavier p block, with core potentials from Cu on. The d block's outer cores and the heavier p block's d shells are correlated, and other cores are frozen. On 14 small reactions of ours, the local approximation was 0.014 eV (0.6% of their mean size) from canonical CCSD(T) on average, and at most 0.04 eV (3%), and bound every complex a little too weakly.", "charges_and_bond_orders": "Charges, Wiberg's bond orders (both in intrinsic atomic orbitals) and frontier levels are ωB97M-V's in SMD. Atoms are numbered by their lines in that point's own structure, and angles are in degrees.", "free_energies": "A free energy adds to each method's energy the zero-point and thermal terms of a rigid rotor and harmonic oscillator, with Grimme's free-rotor entropy for soft modes, at 1 mol/L. Each state is the lowest arrangement that was found for it, with no symmetry number or entropy of conformers, so values are for one bond. Changes of conformer and of hydrogen bonds, the moves of protons away from an intermediate's centre or within the reactants' and products' complexes, and a metal's uptake of water are all taken to be fast.", "barriers_and_rates": "The barrier is the largest rise in free energy along the path, from the separate reactants, their complex, or any intermediate that is reached before that rise's top. B3LYP-D4, with estimated thermal terms, judges which minima off the path are so reached. But where such a minimum seemed deep enough to raise the barrier, and its way in lay within about 30 kJ/mol of that top, ωB97M-V at 25 °C settles it for all methods. Every method's barrier is along the path that is lowest by ωB97M-V, which needn't be its own lowest. Rates are Eyring's, with no tunnelling or recrossing. The continuum is that of pure water at 25 °C at every temperature, which is a rough stand-in for a hot or concentrated bath, and its own entropy is counted in the energy. Bringing molecules together costs a gas's entropy here, so a barrier from the separate reactants probably grows too fast with temperature, by roughly 15 kJ/mol in 100 K, and these rates give no reliable activation energy."}, "known_errors": "These calculations missed their check against measurements, in every method. On 31 measured rates of molecules in water, ωB97M-V's barriers are 13 kJ/mol (17%) off on average, which is over a hundredfold in rate. It orders 49 of 53 clearly different pairs of molecules' rates rightly, but its differences are about as far off as the measured ones are large. Against 19 etch rates of Si, Ge and their compounds, each taken as one site's barrier, it's 27 kJ/mol (30%) off, and orders only 16 of 21 clear pairs rightly, so it doesn't predict selectivities. Its 22 activation energies are 30 kJ/mol (51%) too low on average. No molecule tested an oxidation, fluoride's attack on Si, or any bond of Si or Ge but Si–O, and nothing tested HfO₂, ZrO₂, a low-k film or any III–V compound but AlN. For bonds of Ge, ωB97M-V rightly makes SiGe slower than Si in TMAH, but with a barrier 40 kJ/mol (46%) too high. That of Ge in H₂O₂ is 57 (83%) too high, which wrongly makes it slower than Si there, though it really etches far faster. In our own tests, three new searches in place of the one, with an earlier and less thorough way of following them up, moved 102 barriers by 4 kJ/mol (6%) on average, 13 of them by over 10, and by at most 26. Converging and vibrating the structures again in a triple-zeta basis on every atom moved 21 smaller cases' barriers by 1.2 kJ/mol (1.4%) on average, and by at most 4. The forces leave out the grid's response. Adding it, on a finer grid, moved 34 structures' free energies by 0.3 kJ/mol on average (0.4% of a typical barrier), and by at most 3.", "separate_reactants": {"about": "The zero of every level is the cluster alone at 1 mol/L, and the etchant together with its waters at 13.8 mol/L, which is pure water's 55.3 shared among such clusters, each in the continuum.", "cluster": {"centre": "Ge2", "centre's_charge": 0.77, "centre's_neighbours": [{"atoms": "Ge2–H4", "group": "H, which leaves", "length_ang": 1.54, "bond_order": 0.94, "charge": -0.1}, {"atoms": "Ge2–F1", "group": "F", "length_ang": 1.819, "bond_order": 0.58, "charge": -0.62, "hydrogen_bonds_accepted": 0, "angle_from_the_leaving_atom": 103}, {"atoms": "Ge2–Ge3", "group": "GeH₃", "length_ang": 2.436, "bond_order": 0.97, "charge": 0.28, "angle_from_the_leaving_atom": 116}, {"atoms": "Ge2–H5", "group": "H", "length_ang": 1.54, "bond_order": 0.94, "charge": -0.1, "angle_from_the_leaving_atom": 111}], "highest_filled_eV": -9.987, "lowest_empty_eV": 1.102}, "etchant_with_its_waters": {"molecules": "4 H₂O", "highest_filled_eV": -11.552}}, "mechanism": "associative: the centre takes a new group, and the bond breaks afterwards", "lowest_path_found": [{"point": "the reactants' complex", "molecules": "Ge₂H₅F + 4 H₂O", "free_energy_at_25_C_kJ_per_mol": {"ωB97M-V": 20.6, "PBE0-D3(BJ)": 21.4, "r²SCAN-D4": 19.9, "LC-ωPBE-D3(BJ)": 21.4, "ωB97M-V in C-PCM": 19.1}, "energy_without_thermal_terms_by_ωB97M-V_kJ_per_mol": -25.2, "centre": "Ge2", "centre's_charge": 0.73, "centre's_neighbours": [{"atoms": "Ge2–H4", "group": "H, which leaves", "length_ang": 1.536, "bond_order": 0.94, "charge": -0.1}, {"atoms": "Ge2–F1", "group": "F", "length_ang": 1.857, "bond_order": 0.52, "charge": -0.65, "hydrogen_bonds_accepted": 0, "angle_from_the_leaving_atom": 99}, {"atoms": "Ge2–Ge3", "group": "GeH₃", "length_ang": 2.434, "bond_order": 0.97, "charge": 0.27, "angle_from_the_leaving_atom": 119}, {"atoms": "Ge2–H9", "group": "H", "length_ang": 1.535, "bond_order": 0.94, "charge": -0.1, "angle_from_the_leaving_atom": 114}]}, {"point": "held point 1", "what": "No lower saddle was found for this part, in which Ge2–O6 forms. In its place this is the structure relaxed with Ge2–O6 held apart, from which DFT falls to the bonded side when it's let go.", "force_left_on_that_bond_eV_per_ang": 0.06, "free_energy_at_25_C_kJ_per_mol": {"ωB97M-V": 22.6, "PBE0-D3(BJ)": 24.4, "r²SCAN-D4": 23.8, "LC-ωPBE-D3(BJ)": 22.0, "ωB97M-V in C-PCM": 31.6}, "energy_without_thermal_terms_by_ωB97M-V_kJ_per_mol": -17.8, "centre": "Ge2", "centre's_charge": 0.73, "centre's_neighbours": [{"atoms": "Ge2–H4", "group": "H, which leaves", "length_ang": 1.539, "bond_order": 0.95, "charge": -0.08}, {"atoms": "Ge2–F1", "group": "F", "length_ang": 1.84, "bond_order": 0.55, "charge": -0.59, "hydrogen_bonds_accepted": 1, "angle_from_the_leaving_atom": 102}, {"atoms": "Ge2–Ge3", "group": "GeH₃", "length_ang": 2.436, "bond_order": 0.97, "charge": 0.27, "angle_from_the_leaving_atom": 116}, {"atoms": "Ge2–O6", "group": "OH₂", "length_ang": 3.458, "bond_order": 0, "charge": -0.84, "hydrogen_bonds_accepted": 0, "angle_from_the_leaving_atom": 88}, {"atoms": "Ge2–H9", "group": "H", "length_ang": 1.534, "bond_order": 0.94, "charge": -0.09, "angle_from_the_leaving_atom": 112}]}, {"point": "intermediate 1", "what": "an adduct", "molecules": "Ge₂H₇OF + 3 H₂O", "free_energy_at_25_C_kJ_per_mol": {"ωB97M-V": 15.3, "PBE0-D3(BJ)": 18.7, "r²SCAN-D4": 14.9, "LC-ωPBE-D3(BJ)": 16.7, "ωB97M-V in C-PCM": 14.7}, "energy_without_thermal_terms_by_ωB97M-V_kJ_per_mol": -28.5, "centre": "Ge2", "centre's_charge": 0.71, "centre's_neighbours": [{"atoms": "Ge2–H4", "group": "H, which leaves", "length_ang": 1.531, "bond_order": 0.94, "charge": -0.09}, {"atoms": "Ge2–F1", "group": "F", "length_ang": 1.903, "bond_order": 0.46, "charge": -0.63, "hydrogen_bonds_accepted": 1, "angle_from_the_leaving_atom": 95}, {"atoms": "Ge2–Ge3", "group": "GeH₃", "length_ang": 2.433, "bond_order": 0.97, "charge": 0.27, "angle_from_the_leaving_atom": 122}, {"atoms": "Ge2–O7", "group": "OH₂", "length_ang": 2.431, "bond_order": 0.2, "charge": -0.75, "hydrogen_bonds_accepted": 0, "angle_from_the_leaving_atom": 79}, {"atoms": "Ge2–H9", "group": "H", "length_ang": 1.534, "bond_order": 0.94, "charge": -0.09, "angle_from_the_leaving_atom": 115}], "imaginary_modes_counted_as_real_per_cm": ["7i"]}, {"point": "saddle 1", "what": "Between the two ends of its descents, Ge2–H4 breaks, H14 moves from O5 to O8, H15 moves from O7 to O5, H18 moves from O6 to H4 and H19 moves from O8 to O6.", "unstable_mode_per_cm": "1026i", "that_mode_mostly_changes": ["H4–H18", "O6–H18"], "free_energy_at_25_C_kJ_per_mol": {"ωB97M-V": 142.3, "PBE0-D3(BJ)": 128.3, "r²SCAN-D4": 114.7, "LC-ωPBE-D3(BJ)": 140.1, "ωB97M-V in C-PCM": 150.0}, "energy_without_thermal_terms_by_ωB97M-V_kJ_per_mol": 101.1, "centre": "Ge2", "centre's_charge": 0.94, "centre's_neighbours": [{"atoms": "Ge2–H4", "group": "H, which leaves", "length_ang": 1.812, "bond_order": 0.43, "charge": -0.26}, {"atoms": "Ge2–F1", "group": "F", "length_ang": 1.926, "bond_order": 0.41, "charge": -0.69, "hydrogen_bonds_accepted": 0, "angle_from_the_leaving_atom": 174}, {"atoms": "Ge2–Ge3", "group": "GeH₃", "length_ang": 2.439, "bond_order": 0.93, "charge": 0.24, "angle_from_the_leaving_atom": 94}, {"atoms": "Ge2–O7", "group": "OH", "length_ang": 1.849, "bond_order": 0.68, "charge": -0.84, "hydrogen_bonds_accepted": 1, "angle_from_the_leaving_atom": 88}, {"atoms": "Ge2–H9", "group": "H", "length_ang": 1.542, "bond_order": 0.9, "charge": -0.11, "angle_from_the_leaving_atom": 88}], "other_changing_bonds": [{"atoms": "H4–H18", "length_ang": 1.048, "bond_order": 0.35}, {"atoms": "O6–H18", "length_ang": 1.181, "bond_order": 0.46}, {"atoms": "O6–H19", "length_ang": 1.035, "bond_order": 0.64}, {"atoms": "O8–H19", "length_ang": 1.523, "bond_order": 0.2}]}, {"point": "the products' complex", "molecules": "Ge₂H₅OF + H₂ + 3 H₂O", "free_energy_at_25_C_kJ_per_mol": {"ωB97M-V": -0.9, "PBE0-D3(BJ)": 4.2, "r²SCAN-D4": -6.0, "LC-ωPBE-D3(BJ)": 1.7, "ωB97M-V in C-PCM": 3.2}, "energy_without_thermal_terms_by_ωB97M-V_kJ_per_mol": -22.8, "centre": "Ge2", "centre's_charge": 1.08, "centre's_neighbours": [{"atoms": "Ge2–H4", "group": "H₂, which leaves", "length_ang": 3.21, "bond_order": 0, "charge": 0.01}, {"atoms": "Ge2–F1", "group": "F", "length_ang": 1.835, "bond_order": 0.54, "charge": -0.59, "hydrogen_bonds_accepted": 1}, {"atoms": "Ge2–Ge3", "group": "GeH₃", "length_ang": 2.444, "bond_order": 0.94, "charge": 0.27}, {"atoms": "Ge2–O5", "group": "OH", "length_ang": 1.787, "bond_order": 0.83, "charge": -0.89, "hydrogen_bonds_accepted": 0}, {"atoms": "Ge2–H9", "group": "H", "length_ang": 1.535, "bond_order": 0.92, "charge": -0.09}]}], "barrier": {"at_25_C_kJ_per_mol": {"ωB97M-V": 142.3, "PBE0-D3(BJ)": 128.3, "r²SCAN-D4": 114.7, "LC-ωPBE-D3(BJ)": 140.1, "ωB97M-V in C-PCM": 150.0}, "range_over_the_methods_kJ_per_mol": 35.3, "that_range_as_percent_of_ωB97M-V's_barrier": 25, "by_ωB97M-V_it_runs": "from the separate reactants to saddle 1", "its_parts_by_ωB97M-V_kJ_per_mol": {"energy_in_a_vacuum": 140.9, "the_continuum": -39.8, "zero_point_energy": -5.8, "thermal_enthalpy": -2.4, "minus_T_times_entropy": 49.3}, "the_same_rise_by_the_structures'_B3LYP-D4_kJ_per_mol": 141.6}, "rates": [{"celsius": 25, "barrier_by_ωB97M-V_kJ_per_mol": 142.3, "log10_of_the_rate_per_second_in_pure_water": {"ωB97M-V": -12.1, "PBE0-D3(BJ)": -9.7, "r²SCAN-D4": -7.3, "LC-ωPBE-D3(BJ)": -11.8, "ωB97M-V in C-PCM": -13.5}}, {"celsius": 80, "barrier_by_ωB97M-V_kJ_per_mol": 151.9, "log10_of_the_rate_per_second_in_pure_water": {"ωB97M-V": -9.6, "PBE0-D3(BJ)": -7.5, "r²SCAN-D4": -5.5, "LC-ωPBE-D3(BJ)": -9.3, "ωB97M-V in C-PCM": -10.7}}, {"celsius": 160, "barrier_by_ωB97M-V_kJ_per_mol": 165.8, "log10_of_the_rate_per_second_in_pure_water": {"ωB97M-V": -7.0, "PBE0-D3(BJ)": -5.3, "r²SCAN-D4": -3.7, "LC-ωPBE-D3(BJ)": -6.8, "ωB97M-V in C-PCM": -8.0}}], "another_path": {"mechanism": "direct: no adduct of the new group was found to lie on the path", "points": ["the reactants' complex", {"point": "saddle 2", "what": "Between the two ends of its descents, Ge2–O7 forms, Ge2–H4 breaks, H14 moves from O5 to O8, H17 moves from O7 to O5 and H19 moves from O8 to H4.", "unstable_mode_per_cm": "1014i", "that_mode_mostly_changes": ["H4–H19", "O8–H19"], "free_energy_at_25_C_kJ_per_mol": {"ωB97M-V": 145.9, "PBE0-D3(BJ)": 134.2, "r²SCAN-D4": 121.0, "LC-ωPBE-D3(BJ)": 144.9, "ωB97M-V in C-PCM": 160.3}, "energy_without_thermal_terms_by_ωB97M-V_kJ_per_mol": 111.0, "centre": "Ge2", "centre's_charge": 0.92, "centre's_neighbours": [{"atoms": "Ge2–H4", "group": "H, which leaves", "length_ang": 1.81, "bond_order": 0.45, "charge": -0.26}, {"atoms": "Ge2–F1", "group": "F", "length_ang": 1.927, "bond_order": 0.41, "charge": -0.69, "hydrogen_bonds_accepted": 0, "angle_from_the_leaving_atom": 173}, {"atoms": "Ge2–Ge3", "group": "GeH₃", "length_ang": 2.439, "bond_order": 0.94, "charge": 0.26, "angle_from_the_leaving_atom": 94}, {"atoms": "Ge2–O7", "group": "OH", "length_ang": 1.862, "bond_order": 0.66, "charge": -0.81, "hydrogen_bonds_accepted": 2, "angle_from_the_leaving_atom": 87}, {"atoms": "Ge2–H9", "group": "H", "length_ang": 1.541, "bond_order": 0.9, "charge": -0.11, "angle_from_the_leaving_atom": 89}], "other_changing_bonds": [{"atoms": "H4–H19", "length_ang": 1.073, "bond_order": 0.33}, {"atoms": "O5–H14", "length_ang": 1.552, "bond_order": 0.18}, {"atoms": "O8–H14", "length_ang": 1.03, "bond_order": 0.65}, {"atoms": "O8–H19", "length_ang": 1.166, "bond_order": 0.48}]}, "the products' complex"], "barrier_at_25_C_kJ_per_mol": {"ωB97M-V": 145.9, "PBE0-D3(BJ)": 134.2, "r²SCAN-D4": 121.0, "LC-ωPBE-D3(BJ)": 144.9, "ωB97M-V in C-PCM": 160.3}}, "net_reaction": {"about": "That bond's reaction with the neutral reagent, between separate molecules in the continuum with no explicit water, each at 1 mol/L but for water, which is pure. Against eight measured equilibria, ωB97M-V's net reactions are 28 kJ/mol (109%) too favourable for the four in which HF replaces a borate's OH, and 6 (47%) off on average for the rest.", "smiles": "O + [F][GeH2][GeH3] >> [H][H] + [OH][GeH]([F])[GeH3]", "free_energy_at_25_C_kJ_per_mol": {"ωB97M-V": -18.3, "PBE0-D3(BJ)": -12.8, "r²SCAN-D4": -24.6, "LC-ωPBE-D3(BJ)": -14.3, "CCSD(T)": -15.7, "ωB97M-V in C-PCM": -21.3}, "energy_without_thermal_terms_by_ωB97M-V_kJ_per_mol": -7.9}, "other_saddles_or_held_points": {"about": "These are the structures' own B3LYP-D4 energies, with no thermal terms, above the reactants' complex. None is on the paths above.", "list": [{"between": ["the products' complex", "a side reaction's product"], "is_a_saddle": true, "energy_kJ_per_mol": 124.0, "changing_bonds_ang": ["F–Ge 1.93", "Ge–H 1.84", "H–H 1.01", "O–H 1.23"]}]}, "starts_in_the_search": 9930, "series": ["Ge(GeH₃)–H, with H or F on the centre, in which what changes is the number of F groups on the centre", "GeH(GeH₃)F–H with each etchant"], "structures_ang": {"the separate cluster": ["F -2.134 0.991 0.185", "Ge -0.422 1.012 -0.432", "Ge 0.600 -1.042 0.387", "H 0.129 2.326 0.151", "H -0.617 1.112 -1.956", "H 2.052 -1.108 -0.118", "H -0.192 -2.250 -0.141", "H 0.583 -1.040 1.926"], "the reactants' complex": ["F -1.400 2.643 -3.127", "Ge -0.676 1.992 -1.547", "Ge -0.321 -0.351 -2.105", "H -1.826 2.352 -0.595", "O 0.321 -2.439 1.820", "O 2.215 -0.818 0.647", "O -1.402 -0.318 2.025", "O 0.369 1.234 0.700", "H 0.544 2.919 -1.448", "H 1.185 -0.629 -2.267", "H -1.035 -0.670 -3.434", "H -0.885 -1.255 -0.996", "H -0.859 -1.146 1.989", "H 1.067 -1.934 1.411", "H 2.329 -1.063 -0.284", "H 1.633 -0.021 0.624", "H 0.663 -2.758 2.669", "H -2.180 -0.500 1.476", "H -0.327 0.743 1.216", "H 0.586 2.018 1.227"], "held point 1": ["F -2.684 -0.991 -0.261", "Ge -1.602 0.376 -0.848", "Ge 0.331 -0.791 -1.763", "H -2.512 1.089 -1.863", "O 1.877 1.366 0.704", "O 0.659 2.969 -1.203", "O -1.151 -2.262 1.668", "O 0.370 -0.094 2.473", "H -1.428 1.192 0.440", "H -0.189 -1.867 -2.735", "H 1.127 -1.456 -0.630", "H 1.221 0.205 -2.524", "H 2.451 0.741 0.237", "H 1.325 0.803 1.302", "H 1.059 2.372 -0.528", "H 0.748 2.480 -2.035", "H -1.768 -1.929 0.985", "H -0.595 -2.906 1.202", "H 0.912 -0.419 3.207", "H -0.151 -0.879 2.172"], "intermediate 1": ["F 1.626 -0.368 2.293", "Ge -0.155 -0.019 1.721", "Ge 0.303 1.932 0.344", "H -0.377 -1.402 1.102", "O 0.615 -1.500 -1.790", "O -1.989 -0.619 -1.609", "O -2.444 0.182 0.930", "O 2.760 -0.856 -0.140", "H -0.774 0.186 3.110", "H -0.686 3.055 0.711", "H 1.742 2.420 0.601", "H 0.142 1.592 -1.147", "H 0.961 -1.358 -2.684", "H 1.351 -1.230 -1.188", "H -1.046 -0.918 -1.648", "H -2.511 -1.397 -1.858", "H -2.362 -0.084 -0.026", "H -2.784 1.091 0.921", "H 3.161 -0.021 -0.426", "H 2.466 -0.687 0.782"], "saddle 1": ["F -1.948 2.157 -1.145", "Ge -1.378 0.319 -1.229", "Ge -1.751 0.054 1.167", "H -0.702 -1.350 -1.428", "O 1.716 1.971 0.205", "O 1.127 -2.118 -0.411", "O 0.242 0.972 -1.835", "O 1.902 -0.453 1.368", "H -2.393 -0.013 -2.341", "H -0.923 1.101 1.936", "H -1.357 -1.356 1.648", "H -3.244 0.289 1.480", "H 1.163 2.583 0.714", "H 1.834 0.471 1.000", "H 1.151 1.690 -0.563", "H 0.873 -2.942 0.041", "H 0.812 0.243 -2.125", "H 0.154 -1.704 -0.937", "H 1.415 -1.446 0.321", "H 1.306 -0.468 2.133"], "the products' complex": ["F 1.913 0.416 -1.545", "Ge 0.177 1.009 -1.505", "Ge -0.240 1.696 0.803", "H -2.883 1.975 -1.591", "O -0.729 -0.431 -2.055", "O 2.792 -1.095 0.575", "O 0.496 -1.826 1.879", "O -1.453 -2.067 -0.013", "H 0.168 1.986 -2.689", "H 1.009 1.377 1.637", "H -0.518 3.208 0.803", "H -1.460 0.925 1.326", "H -0.998 -1.021 -1.301", "H -2.661 2.649 -1.313", "H 2.533 -0.583 -0.218", "H 3.278 -1.861 0.233", "H 1.332 -1.559 1.422", "H 0.291 -1.085 2.470", "H -0.769 -1.970 0.698", "H -2.275 -1.743 0.385"], "saddle 2": ["F 2.250 -1.155 0.797", "Ge 1.406 0.164 -0.327", "Ge 0.931 1.554 1.620", "H 0.503 1.242 -1.467", "O -2.162 -0.312 0.401", "O 0.661 -3.839 -0.395", "O 0.168 -1.158 -0.758", "O -1.632 1.753 -1.035", "H 2.624 0.239 -1.267", "H 2.218 1.778 2.439", "H 0.347 2.918 1.202", "H -0.096 0.820 2.506", "H -2.027 -0.134 1.346", "H -1.928 0.989 -0.412", "H 0.494 -2.875 -0.527", "H -0.097 -4.278 -0.808", "H -1.335 -0.774 0.106", "H -0.188 -1.003 -1.648", "H -0.518 1.505 -1.274", "H -1.620 2.567 -0.501"]}, "run_times": ["search by a learned potential (OrbMol-v2) plus a model of solvation, 2 runs (12 to 20 atoms): 287 to 893 s each on 16 vCPUs (AMD EPYC, Intel Xeon).", "convergence of saddles, with the descents to their ends, by B3LYP-D4 in C-PCM water, in PySCF, 5 runs (20 atoms): 353 to 1,162 s each on 8 vCPUs (AMD EPYC).", "relaxation of the lowest candidates by B3LYP-D4 in C-PCM water, in PySCF, 3 runs (20 atoms): 327 to 355 s each on 8 vCPUs (AMD EPYC, Intel Xeon).", "vibrations by B3LYP-D4 in C-PCM water, in PySCF, 6 runs (20 atoms): 304 to 470 s each on 16 vCPUs (AMD EPYC, Intel Xeon).", "search by a learned potential (OrbMol-v2) plus a model of solvation, 4 runs (2 to 9 atoms): 10 to 151 s each on 4 vCPUs (AMD EPYC).", "relaxation of the lowest candidates by B3LYP-D4 in C-PCM water, in PySCF, 5 runs (2 to 12 atoms): 12 to 133 s each on 4 vCPUs (AMD EPYC).", "vibrations by B3LYP-D4 in C-PCM water, in PySCF, 5 runs (2 to 12 atoms): 4 to 235 s each on 4 vCPUs (AMD EPYC, Intel Xeon).", "def2-TZVPD single points in PySCF, in four functionals in SMD water, and in ωB97M-V also in C-PCM and a vacuum, 11 runs (2 to 20 atoms): 5 to 435 s each on 4 vCPUs (AMD EPYC)."]}